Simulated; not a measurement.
{"reaction": "[TiCl₃(OH)(H₂O)₂] + e⁻ ⇌ [TiCl₃(OH)(H₂O)₂]⁻", "what": "Reduction of Ti(IV) with 3 × chloride, at a net charge of 0, to Ti(III), with no proton", "ligand": {"name": "chloride", "as_a_neutral_molecule": "HCl", "SMILES_without_its_movable_protons,_and_with_its_donors_numbered": "[Cl-:1]"}, "about": "An equilibrium in water at 25 °C and infinite dilution, of the sort that decides what wet etches, cleans and polishes dissolve and keep in solution. A complex here has one central atom, and is given in its lowest form found, with whatever number of bound waters that has. Ions and ligands are crossed to fill series, so many of these species would really precipitate, polymerise or react further, or form too slowly to be seen, and none of that is considered.", "series": ["Reduction of M(IV) with 3 × chloride, at a net charge of 0, to M(III), with no proton", "Reduction of Ti(IV) with 3 × L, at a net charge of 0, to Ti(III), with no proton", "Reduction of Ti(IV) with n × chloride, at a net charge of 0, to Ti(III), with no proton", "Reduction of Ti(IV) with 3 × chloride, at a net charge of q, to Ti(III), with no proton"], "method": {"solvent": "There are two models of the water, both inside a continuum. The fuller one gives each solute 12 explicit outer waters, beyond any that are bound to its centre. The other has no outer waters. The continuum has no hydrogen bonds, and hydrates small or highly charged ions too weakly, so without outer waters a reaction that neutralises charge is often too favourable by many powers of ten.", "structures": "The learned potential OrbMol-v2, with a cheap continuum and corrections from DFT, searched the number of bound waters, the donors, the protons' places, the shape and the conformation. The lowest forms were then relaxed in B3LYP-D4 by PySCF, in C-PCM water with SMD's radii, with def2-SVP on H to F, def2-TZVP on heavier atoms (less the main groups' f functions), and diffuse functions on N, chalcogens and halogens. They were ranked by their free energy in ωB97M-V, the main method, less 8 kJ/mol for each bound water, which is our estimate of its gain from outer waters. The lowest was given outer waters, as were any close second and any likely form with one or two more bound waters, which may last only among outer ones. The lowest of those was then taken, by that method and the potential's vibrations, or by DFT's own where those were in doubt. It's used in every method. The model with no outer waters uses the form from which that cluster was begun, which needn't be its own lowest. Except under its clusters, a species is described below as it is with no outer waters.", "outer_waters": "The learned potential searched about 250 arrangements of the outer waters on that form, and B3LYP-D4 relaxed the whole of the likeliest cluster in which the solute keeps its protons and ligands. Its vibrations are from one-sided differences of DFT's forces, less the potential's estimate of their anharmonic error. A solute X has the chemical potential of X(H₂O)₁₂, less that of (H₂O)₁₂ at a twelfth of the liquid's concentration. One minimum so stands for the liquid's many arrangements. Bound waters may come off as it relaxes, which leaves more than 12 outer ones, and those further ones are subtracted at water's own chemical potential. The solute's conformation isn't searched again among the waters, so it may keep an inner hydrogen bond that they would really open. A free ligand, or an ion with only water's ligands, usually has the mean of two or three independent searches. Any CCSD(T) value with outer waters is ωB97M-V's, plus what CCSD(T) changes in the reaction without them, in which each proton is for this counted as H₃O⁺ less H₂O. There is none if a species has another form among the waters.", "free_energies": "All methods share the terms for nuclear motion: a rigid rotor with B3LYP-D4's unscaled harmonic vibrations, from differences of its forces, with Grimme's free-rotor entropy for modes under about 100 cm⁻¹. Small imaginary wavenumbers, which waters' nearly free turns often give, count as real. The terms include the spin's multiplicity and the symmetry number, which for a complex and its clusters is that of its donors on the nearest ideal polyhedron, halved if it's chiral and its ligand isn't. A linear complex has the whole molecule's, if that is larger. Other forms, conformers and orbital degeneracy aren't counted. Solutes are at 1 mol/L, and water is the pure liquid.", "stand_ins": "So it searched again, with a closed-shell element standing in for the centre, for the outer waters of [TiCl₃(OH)(H₂O)₂], and for the forms and outer waters of [TiCl₃(OH)(H₂O)₂]⁻. DFT relaxed both results with the real element, and the second was taken if it was clearly lower or a new form.", "energies": "Final energies are single points by PySCF, in the def2-TZVPD basis with density fitting, in SMD's continuum of water at 25 °C, with SMD18's radii for Br and I and at least 2 Å for each metal. Elements past Kr have def2's scalar-relativistic core potentials, and there is no other relativity, no spin–orbit coupling and no counterpoise correction. The second continuum is C-PCM, with 1.2 times the van der Waals radii (1.32 Å for H, and at least 2.4 Å for metals) and no surface tensions. The values in a vacuum are on the same structures. There most ions with two or more negative charges don't bind their last electrons, which only the basis holds in. Open shells are unrestricted. Several fillings of the centre's open shell were tried where its levels lie close.", "water": "With outer waters, a water molecule's chemical potential is the step from (H₂O)₁₂ to (H₂O)₁₃, by the means of about 16 searches of each. Without them, it's that of one molecule in the continuum, at 55.34 mol/L.", "protons": "With outer waters, the proton's chemical potential is calculated, as the step from (H₂O)₁₂ to H⁺(H₂O)₁₂. Without them it isn't calculated: its hydration free energy is −1112.5 kJ/mol, which Tissandier and colleagues derived from measurements (as given by Kelly, Cramer and Truhlar, J. Phys. Chem. B 111, 408).", "electrons": "The electron is at the standard hydrogen electrode, with H₂ gas at 1 bar calculated in the same method.", "properties": "Charges, spins and Wiberg's bond orders are of ωB97M-V's orbitals in SMD, in intrinsic atomic orbitals that are built on the free atoms' Hartree–Fock orbitals. The frontier levels are that calculation's too, where the lowest empty one is often a diffuse state, and the dipole is about the centre of mass.", "tests": "Of 464 species that were searched again with twice the starts, 13 came out over 14 kJ/mol lower with outer waters, which is 2.5 powers of ten in a constant, and 13 as much higher. The largest fall was 25 kJ/mol. Of 925 searches of outer waters on ions that had several, 1 ended over 25 kJ/mol above their middle one, or the lower of two. Such a stray is left out, but wouldn't be noticed in a complex with a ligand, which nearly always has only one. In 189 reactions with no outer waters, ωB97M-V/def2-QZVPPD was 2.9 kJ/mol from the main method on average (4.2% of their free energies' mean size). In 189 reactions with no outer waters, ωB97M-V by Psi4 was 0.9 kJ/mol from the main method on average (1.3% of their free energies' mean size).", "runs": "The runs below include those on rival forms, whose warnings needn't apply to the forms that are used."}, "results": [{"model": "with 12 outer waters", "equation": "[TiCl₃(OH)(H₂O)₂] + e⁻ ⇌ [TiCl₃(OH)(H₂O)₂]⁻", "known_error": "Against 76 potentials that were measured, or follow from measured constants, ωB97M-V's values with 12 outer waters were 0.20 V off on average (34% of their mean size), with a mean error of +0.12. The other methods' average misses were: PBE0-D3(BJ) 0.19, r²SCAN-D4 0.31, CCSD(T) 0.08 (on 12). Between like-charged cases that differ only in the ion or the ligand, the 104 changes were off by 35% of their measured mean size, and 96% of the 83 of 0.2 V or more had the right sign. Within one oxidation state, the 46 changes were off by 14% of their measured mean size, and 100% of the 35 of 0.2 V or more had the right sign. The check of ωB97M-V, whose marks were 0.3 V, 50% and 85%, was passed. For the 5 with this case's charges, the mean error was +0.05, with a standard deviation of 0.33. For the 6 with this ligand, the mean error was +0.02, with a standard deviation of 0.19. Too few have this ion to give an error for those.", "scatter": "Independent searches of one solute's outer waters scatter by about 6 kJ/mol, which here is a standard deviation of about 0.08 in the value.", "standard potential against the hydrogen electrode, in V": {"ωB97M-V": 0.27, "PBE0-D3(BJ)": 0.08, "r²SCAN-D4": -0.4}, "agreement": "The 3 methods differ in sign, and span 0.67, or 248% of ωB97M-V's value. They share the structures and the model of the water, whose errors aren't in that spread."}, {"model": "with no outer waters", "equation": "[TiCl₃(OH)(H₂O)₂] + e⁻ ⇌ [TiCl₃(OH)(H₂O)₂]⁻", "known_error": "Against 76 potentials that were measured, or follow from measured constants, ωB97M-V's values with no outer waters were 0.47 V off on average (83% of their mean size), with a mean error of +0.43. The other methods' average misses were: PBE0-D3(BJ) 0.36, r²SCAN-D4 0.27, LC-ωPBE-D3(BJ) 0.44, CCSD(T) 0.29 (on 12). Between like-charged cases that differ only in the ion or the ligand, the 104 changes were off by 29% of their measured mean size, and 99% of the 83 of 0.2 V or more had the right sign. Within one oxidation state, the 46 changes were off by 18% of their measured mean size, and 100% of the 35 of 0.2 V or more had the right sign. The check of ωB97M-V, whose marks were 0.3 V, 50% and 85%, was missed. For the 5 with this case's charges, the mean error was +0.32, with a standard deviation of 0.23. For the 6 with this ligand, the mean error was +0.51, with a standard deviation of 0.38. Too few have this ion to give an error for those.", "standard potential against the hydrogen electrode, in V": {"ωB97M-V": 0.39, "PBE0-D3(BJ)": -0.02, "r²SCAN-D4": -0.46, "LC-ωPBE-D3(BJ)": 0.32}, "agreement": "The 4 methods differ in sign, and span 0.85, or 218% of ωB97M-V's value. They share the structures and the model of the water, whose errors aren't in that spread.", "in_another_continuum": {"ωB97M-V in C-PCM": 0.58}}], "free_energy's_parts_kJ_per_mol, with H₂ as the reductant": {"ωB97M-V energy in a vacuum": 1279.7, "ωB97M-V SMD solvation": -180.5, "the protons' cited hydration": -1112.5, "B3LYP-D4 nuclear motion, with spin and symmetry": -24.8, "total with no outer waters": -38.1, "ωB97M-V change to the model with outer waters": 12.5, "total with 12 outer waters": -25.6}, "species": [{"species": "[TiCl₃(OH)(H₂O)₂]", "spin": "singlet", "coordination_number": 6, "shape": "distorted octahedral", "opposite_each_other": ["Cl and Cl", "Cl and H₂O", "H₂O and OH"], "bonds_to_the_centre": [{"donor": "Cl", "B3LYP-D4_lengths_Å": [2.271, 2.34, 2.34], "ωB97M-V_bond_orders": [0.93, 0.74, 0.74]}, {"donor": "OH", "B3LYP-D4_lengths_Å": [1.772], "ωB97M-V_bond_orders": [1.22]}, {"donor": "H₂O", "B3LYP-D4_lengths_Å": [2.198, 2.205], "ωB97M-V_bond_orders": [0.29, 0.28]}], "ωB97M-V_charges_e": {"Ti": 1.21, "Cl, on average": -0.45, "H₂O, on average": 0.17, "OH": -0.21}, "most_positive_proton": {"on": "O", "ωB97M-V_charge_e": 0.436, "B3LYP-D4_bond_length_Å": 0.972}, "ωB97M-V_levels_eV": {"highest filled": -10.396, "lowest empty": -1.041}, "ωB97M-V_dipole_D": 11.37, "ωB97M-V_SMD_solvation_energy_kJ_per_mol": -110.0, "B3LYP-D4_zero_point_energy_kJ_per_mol": 171.1, "symmetry_number": 1, "searched": {"relaxations by the learned potential": 352, "constitutions ranked by DFT": 17, "forms that DFT began to relax": 9}, "other_forms": [{"form": "[TiCl₃(OH)(H₂O)]", "spin": "singlet", "shape": "trigonal bipyramidal", "donors": {"Cl": 3, "H₂O": 1, "OH": 1}, "free_energy_above_it_with_no_outer_waters_kJ_per_mol": {"ωB97M-V": 23.4, "PBE0-D3(BJ)": 17.4, "r²SCAN-D4": 20.8, "LC-ωPBE-D3(BJ)": 21.3}}], "B3LYP-D4_harmonic_wavenumbers_cm⁻¹": "76 97 100 115 147 171 180 191 198 212 216 248 253 279 318 333 335 367 386 439 588 629 733 1563 1568 3729 3736 3771 3806 3815", "B3LYP-D4_atoms_Å": "Ti 0.000 0.000 0.000; Cl 2.243 0.283 0.214; Cl -0.600 1.227 1.900; Cl 0.034 -0.663 -2.244; O -0.213 1.977 -0.935; O -0.139 -1.616 0.714; O -2.182 -0.044 -0.312; H -0.468 2.037 -1.871; H -0.700 2.676 -0.468; H -0.877 -2.229 0.868; H -2.498 -0.016 -1.231; H -2.711 0.610 0.176", "its_clusters_with_outer_waters": [{"hydrogen_bonds_given_to_the_outer_waters": 5, "hydrogen_bonds_taken_from_them": 4, "ωB97M-V_charge_on_them_e": 0.32, "B3LYP-D4_bonds_to_the_centre_Å": {"Cl": [2.349, 2.387, 2.437], "OH": [1.744], "H₂O": [2.036, 2.123]}, "ωB97M-V_chemical_potential_less_that_with_no_outer_waters_kJ_per_mol": -24.7}], "the_first_cluster's_B3LYP-D4_atoms_Å": "Ti 0.000 0.000 0.000; Cl 2.251 -0.366 0.562; Cl -0.452 0.883 2.226; Cl 0.508 -0.366 -2.303; O 0.336 2.061 -0.385; O -0.667 -1.566 0.381; O -1.879 0.543 -0.568; H 0.599 2.390 -1.281; H -0.254 2.747 0.030; H -1.613 -1.898 0.615; H -2.586 -0.112 -0.807; H -2.173 1.439 -0.887; O -1.317 3.866 0.761; H -0.722 4.576 1.125; H -1.643 3.388 1.540; O -3.742 0.200 2.080; H -4.179 0.634 1.312; H -2.835 0.557 2.088; O 1.909 3.278 2.486; H 1.301 2.544 2.286; H 2.608 3.249 1.786; O -2.920 2.904 -1.208; H -2.401 3.477 -0.598; H -2.824 3.283 -2.095; O 3.924 3.429 0.626; H 3.808 2.879 -0.189; H 3.956 4.344 0.307; O -3.929 -0.974 -1.443; H -3.593 -0.830 -2.358; H -4.521 -0.223 -1.221; O 0.476 5.523 1.894; H 0.995 6.052 1.270; H 1.058 4.753 2.131; O -4.984 1.305 -0.221; H -5.858 1.719 -0.159; H -4.384 1.995 -0.582; O -3.092 -2.220 0.905; H -3.467 -2.025 0.020; H -3.366 -1.426 1.431; O -2.482 -0.573 -3.757; H -2.654 0.261 -4.221; H -1.610 -0.444 -3.335; O 1.270 2.923 -2.766; H 0.907 2.484 -3.552; H 1.252 3.873 -2.964; O 3.564 1.796 -1.560; H 2.809 2.181 -2.054; H 3.179 1.041 -1.078"}, {"species": "[TiCl₃(OH)(H₂O)₂]⁻", "spin": "doublet", "spins_tried": ["doublet"], "ωB97M-V_⟨S²⟩": 0.752, "coordination_number": 6, "shape": "octahedral", "opposite_each_other": ["Cl and Cl", "Cl and H₂O", "H₂O and OH"], "bonds_to_the_centre": [{"donor": "Cl", "B3LYP-D4_lengths_Å": [2.438, 2.479, 2.482], "ωB97M-V_bond_orders": [0.57, 0.49, 0.49]}, {"donor": "OH", "B3LYP-D4_lengths_Å": [1.858], "ωB97M-V_bond_orders": [0.94]}, {"donor": "H₂O", "B3LYP-D4_lengths_Å": [2.191, 2.255], "ωB97M-V_bond_orders": [0.28, 0.24]}], "ωB97M-V_charges_e": {"Ti": 1.16, "Cl, on average": -0.67, "H₂O, on average": 0.14, "OH": -0.43}, "ωB97M-V_spin_on_the_centre": 0.97, "most_positive_proton": {"on": "O", "ωB97M-V_charge_e": 0.428, "B3LYP-D4_bond_length_Å": 0.971}, "ωB97M-V_levels_eV": {"highest filled": -7.769, "lowest empty": 0.577}, "ωB97M-V_dipole_D": 11.33, "ωB97M-V_SMD_solvation_energy_kJ_per_mol": -290.5, "B3LYP-D4_zero_point_energy_kJ_per_mol": 167.4, "symmetry_number": 1, "searched": {"relaxations by the learned potential": 352, "constitutions ranked by DFT": 13, "forms that DFT began to relax": 18}, "other_forms": [{"form": "[TiCl₃(OH)(H₂O)]⁻", "spin": "doublet", "shape": "trigonal bipyramidal", "donors": {"Cl": 3, "H₂O": 1, "OH": 1}, "free_energy_above_it_with_no_outer_waters_kJ_per_mol": {"ωB97M-V": 14.0, "PBE0-D3(BJ)": 5.9, "r²SCAN-D4": 8.8, "LC-ωPBE-D3(BJ)": 9.7}}], "B3LYP-D4_harmonic_wavenumbers_cm⁻¹": "71 84 89 112 123 134 138 162 185 196 200 206 225 237 268 269 290 379 411 440 551 575 624 1550 1555 3731 3741 3811 3812 3822", "B3LYP-D4_atoms_Å": "Ti 0.000 0.000 0.000; Cl -2.129 0.232 -1.249; Cl -1.070 -0.035 2.191; Cl 2.242 0.592 0.885; O -0.162 2.249 -0.024; O 0.931 0.340 -1.953; O 0.238 -1.835 -0.168; H 0.674 -2.260 -0.922; H -1.065 2.603 0.007; H 0.367 0.744 -2.634; H 0.333 2.697 0.681; H 1.760 0.847 -1.944", "its_clusters_with_outer_waters": [{"hydrogen_bonds_given_to_the_outer_waters": 5, "hydrogen_bonds_taken_from_them": 9, "ωB97M-V_charge_on_them_e": -0.07, "B3LYP-D4_bonds_to_the_centre_Å": {"Cl": [2.49, 2.505, 2.549], "OH": [1.853], "H₂O": [2.141, 2.192]}, "ωB97M-V_chemical_potential_less_that_with_no_outer_waters_kJ_per_mol": -19.3}], "the_first_cluster's_B3LYP-D4_atoms_Å": "Ti 0.000 0.000 0.000; Cl -2.032 -0.502 -1.454; Cl -1.254 -0.384 2.135; Cl 1.967 0.935 1.208; O -0.769 1.998 0.006; O 0.913 0.661 -1.880; O 0.654 -1.722 -0.198; H 0.423 -2.325 -0.941; H -1.717 2.200 0.226; H 0.270 1.154 -2.434; H -0.260 2.662 0.523; H 1.685 1.291 -1.779; O -1.798 2.685 3.054; H -2.391 2.878 2.297; H -1.577 1.740 2.916; O 0.369 3.801 1.814; H 1.130 3.208 1.937; H -0.349 3.443 2.398; O 1.706 -1.402 -3.606; H 1.555 -1.080 -4.507; H 1.469 -0.645 -3.022; O -3.266 2.797 0.642; H -3.311 3.271 -0.221; H -3.780 1.962 0.575; O -4.190 0.173 0.796; H -3.472 -0.016 1.433; H -3.787 -0.119 -0.046; O 0.753 4.159 -2.412; H 0.337 4.660 -1.674; H 0.090 3.480 -2.640; O -0.172 -3.085 -2.501; H 0.478 -2.550 -3.019; H -0.967 -2.524 -2.472; O -2.716 4.207 -1.672; H -1.993 4.671 -1.197; H -2.252 3.537 -2.215; O -0.530 5.380 -0.283; H -0.176 4.907 0.505; H -0.428 6.325 -0.098; O -1.249 2.105 -3.094; H -1.737 1.354 -2.691; H -1.400 2.023 -4.049; O 2.768 2.538 -1.545; H 2.750 2.475 -0.574; H 2.096 3.229 -1.783; O 3.256 -2.158 0.586; H 3.452 -1.279 0.947; H 2.318 -2.064 0.289"}], "run_times": ["a search by a learned potential (OrbMol-v2, with a cheap continuum), with single points by B3LYP-D4 in C-PCM water in PySCF, 2 runs (3 to 15 atoms): 18 to 170 s each on 8 vCPUs (AMD EPYC).", "relaxation of the likeliest forms by B3LYP-D4 in C-PCM water, in PySCF, 3 runs (12 to 15 atoms): 522 to 787 s each on 8 vCPUs (AMD EPYC).", "a search by a learned potential (OrbMol-v2, with a cheap continuum), with single points and forces by B3LYP-D4 in C-PCM water in PySCF, 2 runs (15 atoms): 159 to 199 s each on 8 vCPUs (AMD EPYC, Intel Xeon).", "relaxation of the likeliest forms by B3LYP-D4 in C-PCM water, in PySCF (3 atoms): 17 s on 4 vCPUs (AMD EPYC).", "vibrations by B3LYP-D4 in C-PCM water, in PySCF, 3 runs (2 to 9 atoms): 5 to 251 s each on 4 vCPUs (AMD EPYC).", "def2-TZVPD single points in PySCF, in four functionals in SMD water, and in ωB97M-V also in C-PCM and a vacuum, 11 runs (2 to 12 atoms): 5 to 360 s each on 4 vCPUs (AMD EPYC, Intel Xeon).", "vibrations by B3LYP-D4 in C-PCM water, in PySCF, 3 runs (9 to 12 atoms): 179 to 267 s each on 16 vCPUs (AMD EPYC, Intel Xeon).", "a search for forms with more bound waters by a learned potential (OrbMol-v2, with a cheap continuum), with single points by B3LYP-D4 in C-PCM water in PySCF (15 atoms): 44 s on 8 vCPUs (AMD EPYC).", "a search of outer waters by a learned potential (OrbMol-v2, with a cheap continuum), 2 runs (48 atoms): 483 to 1,095 s each on 32 vCPUs (AMD EPYC, Intel Xeon).", "relaxation with outer waters by B3LYP-D4 in C-PCM water, in PySCF, 4 runs (48 atoms): 723 to 1,552 s each on 16 vCPUs (Intel Xeon).", "a search of outer waters by a learned potential (OrbMol-v2, with a cheap continuum), with a closed-shell stand-in for the centre, 2 runs (48 atoms): 570 to 656 s each on 32 vCPUs (Intel Xeon).", "vibrations with outer waters by B3LYP-D4 in C-PCM water, in PySCF, 5 runs (48 atoms): 1,457 to 1,853 s each on 32 vCPUs (AMD EPYC, Intel Xeon).", "def2-TZVPD single points in PySCF, in three functionals in SMD water, 2 runs (48 atoms): 1,375 to 1,476 s each on 16 vCPUs (Intel Xeon).", "a search by a learned potential (OrbMol-v2, with a cheap continuum and a closed-shell stand-in for the centre), with single points and forces by B3LYP-D4 in C-PCM water in PySCF (12 atoms): 245 s on 8 vCPUs (Intel Xeon).", "relaxation by B3LYP-D4 in C-PCM water, in PySCF (2 atoms): 17 s on 4 vCPUs (AMD EPYC)."]}